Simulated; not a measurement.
{"formula": "Cs3Cu2I5", "space_group": "Pnma", "property": "spin–orbit splittings at the band edges", "method": {"name": "r²SCAN with spin–orbit coupling", "program": "dft", "known_error": "In our tests on 11 semiconductors with no atom heavier than tellurium, r²SCAN's split-off energies were typically 5% under the measured ones (in Carrier and Wei, arXiv:cond-mat/0403409), while its gaps are usually too narrow, and its spin splittings have had only one test against measurement (Sakano et al., arXiv:1205.3005)."}, "notes": ["The bands, and so the gap, were made self-consistent with spin–orbit coupling, with no atom moved.", "The crystal has an inversion, which with time reversal keeps every level twofold, so no band's spins are split.", "The remaining notes are on the crystal's structure and ground state.", "r²SCAN+rVV10 puts Cu's and Ag's filled d levels too high, so such a compound's gap is typically 1 to 2 eV too narrow, and can close."], "structure": {"cell": {"a": 10.089, "b": 11.576, "c": 14.145}, "sites": [["Cs", "4c", 0.0887, 0.25, 0.0505], ["Cs", "8d", 0.0521, 0.5107, 0.3224], ["Cu", "4c", 0.2118, 0.25, 0.4548], ["Cu", "4c", 0.2409, 0.25, 0.6268], ["I", "4c", 0.1593, 0.25, 0.7938], ["I", "4c", 0.2957, 0.25, 0.2841], ["I", "4c", 0.4615, 0.25, 0.0116], ["I", "8d", 0.1938, 0.5589, 0.0497]], "relaxed_in": "r²SCAN+rVV10", "starting_structure": "a measured one from the Crystallography Open Database"}, "values": {"r²SCAN_gap_without_the_coupling_eV": 3.02, "r²SCAN_gap_with_the_coupling_eV": 2.93, "valence_top_at": "Γ", "conduction_bottom_at": "Γ", "valence_spin_splitting_meV": 0, "valence_spin_splitting_coefficient_α_eV_Å": 0, "conduction_spin_splitting_meV": 0, "conduction_spin_splitting_coefficient_α_eV_Å": 0}, "measured": ["Measured: band gap 3.8 eV (single crystal).", "Measured: optical gap 4.25 eV (as the lowest-energy peak, at 10 K, by photoluminescence excitation spectroscopy, on a single crystal)."], "ground_state": {"method": "r²SCAN+rVV10", "program": "dft", "energy_above_hull_meV_per_atom": 0, "magnetic_order": "none"}, "notes_on_the_results": {"notes": ["Without the coupling, neither edge is a threefold level that lies clear of the other bands, so no split-off energy is given."]}, "run_times": {"this_property": ["r²SCAN single point (40 atoms, 8 k-points): 34 s on 4 vCPUs (AMD EPYC).", "r²SCAN single point (40 atoms, 24 k-points): 25 s on 16 vCPUs (AMD EPYC).", "r²SCAN single point with band energies, 2 runs (40 atoms, 8 k-points): 17 s (bands at 5 k-points) and 63 s (bands at 42 k-points) on 16 vCPUs (AMD EPYC).", "r²SCAN+SOC single point with band energies (40 atoms, 8 k-points, with a search for the band edges over many further k-points): 1.9 min on 16 vCPUs (AMD EPYC).", "Together these used 61 vCPU-minutes."]}}